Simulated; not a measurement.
{"formula": "Li2Sm2Ge3", "space_group": "Cmcm", "property": "phonon-limited electrical resistivity", "method": {"name": "Harmonic phonons and their coupling to the electrons by linear response in r²SCAN, without spin–orbit coupling, and then the Boltzmann equation, whose result our own script scales to the converged plasma energy", "program": "our DFT code", "known_error": "In our tests it gave 0.35 to 1.6 times the measured resistivities of 37 compounds, and typically 0.85 times, but no crystal in those tests has 4f moments."}, "notes": ["The mesh of phonons stands for a supercell 11 Å wide. The electrons' smearing of 0.4 eV, with which the phonons were calculated, can hide a weak charge-density wave. For the sums over the Fermi surface, the phonons and their coupling were interpolated onto a much denser mesh.", "The resistivity that is given without an axis is the inverse of the conductivity's mean over directions, the mean free path is a mean too, and the plasma energy a root mean square.", "The 4f moments of Sm, which would scatter the carriers too, are left out.", "In our tests on 20 superconductors, λ in r²SCAN was typically 1.5 times the value inferred from experiment.", "The remaining notes are on the crystal's structure and ground state.", "Sm is calculated as trivalent, with its 4f electrons held in the core, so their moment and levels are left out. Its PAW file is pslibrary's, regenerated with an added f projector that was set by agreement with VASP."], "caution": "Some of these results are doubtful; see the notes after them.", "structure": {"cell": {"a": 4.384, "b": 18.517, "c": 6.863}, "sites": [["Li", "8f", 0, 0.1914, 0.0613], ["Sm", "4c", 0, 0.3426, 0.25], ["Sm", "4c", 0, 0.5528, 0.25], ["Ge", "4c", 0, 0.7204, 0.25], ["Ge", "8f", 0, 0.062, 0.567]], "relaxed_in": "r²SCAN", "starting_structure": "a measured one from the Crystallography Open Database"}, "values": {"resistivity_300K_microohm_cm": 67, "resistivity_by_axis_300K_microohm_cm": {"a": 51, "b": 140, "c": 55}, "resistivity_rise_300K_percent_per_K": 0.36, "resistivity_77K_microohm_cm": 12, "resistivity_of_8nm_wire_along_best_of_three_axes_300K_microohm_cm": 88, "current_weighted_mean_free_path_300K_nm": 8.9, "drude_lifetime_300K_fs": 17, "electronic_thermal_conductivity_by_wiedemann_franz_300K_W_per_m_K": 11, "plasma_energy_eV": 2.1, "plasma_energy_by_axis_eV": {"a": 2.4, "b": 1.4, "c": 2.2}, "root_mean_square_fermi_speed_1e6_m_per_s": 0.42, "states_of_both_spins_at_fermi_level_per_eV_per_atom": 0.19, "electron_phonon_coupling_lambda": 0.26, "transport_electron_phonon_coupling": 0.26, "phonon_energy_below_which_half_of_the_transport_coupling_lies_meV": 15, "phonon_energy_below_which_half_of_the_resistivity_at_77K_lies_meV": 13}, "ground_state": {"method": "r²SCAN", "program": "our DFT code", "energy_above_hull_meV_per_atom": 0, "magnetic_order_without_4f_moments": "none"}, "notes_on_the_results": {"notes": ["In μΩ cm, the resistivity is 1207 times the transport coupling, λ_tr, over the square of the plasma energy in eV, times 0.96 for how fully 300 K excites the phonons, and times 0.93 for the rest: the current favours the states that scatter least, and the bands change within kT of the Fermi level. The rise with temperature and the value at 77 K are by Ziman's formula, which at 77 K lay 10 to 80% above the full Boltzmann equation in our tests.", "The wire is a square one along a, the best of three directions at right angles, whose walls scatter every electron diffusely. Wires in other directions may differ: in our two tests on cubic metals, they gave up to 7% more in NiAl, and about twice as much in ReO₃.", "The mean free path isn't scaled to the converged plasma energy, and its convergence with the mesh for the Fermi surface wasn't checked. With an eighth of the points on the mesh for the Fermi surface, the resistivity comes out 2% lower, and changes by up to 2% along single directions, and the wire's differs by 1%. The full mesh's density of states is within 3% of the converged one. The phonons' own mesh wasn't refined. At q = (0, 1, 0), q = (0, 1, 0.5), q = (0.5, 0.5, 0) and q = (0.5, 0.5, 0.5) in the reciprocal axes of the cell that is given, where a distortion would double the primitive cell, the phonons are merely interpolated, so an instability there could be missed."]}, "run_times": {"this_property": ["Our DFT code, r²SCAN single point (14 atoms, 36 k-points): 9 s on 4 vCPUs (Intel Xeon).", "Our DFT code, r²SCAN single point (14 atoms, 360 k-points): 5 s on 16 vCPUs (AMD EPYC).", "Our DFT code, r²SCAN relaxation, 2 runs (14 atoms, 4 steps): 7 s (162 k-points) and 15 s (80 k-points) on 16 vCPUs.", "Our DFT code, r²SCAN DFPT electron–phonon coupling with its ground state, Boltzmann resistivity and Eliashberg equations (14 atoms, 162 k-points, 6-point q-mesh, 3,072-point fine k- and q-mesh): 41 min on 60 vCPUs (Intel Xeon).", "Together these used 41 vCPU-hours."]}}